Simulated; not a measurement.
{"material": "amorphous SiO₂/largely crystalline HfO₂ with an oxide layer of 75% Ca and 25% Zr", "family": "dipole layers between amorphous silica and largely crystalline hafnia", "design": {"dopant": "Ca", "codopant": "Zr", "share": 25}, "added_cations_1e14_per_cm2": {"Ca": 5.44, "Zr": 1.81}, "method": "Learned potentials made this structure. NEP89 quenched the two films, and PET-MAD relaxed them, and then, with every mass set to 25 u, melted the middle of the stack at 5000 K, held it at 3200 K for 4.5 ps, cooled it to 1400 K in 9 ps and then to 100 K, and relaxed it. r²SCAN at 500 eV (PAW, Γ point, dipole correction) then relaxed it for up to 12 steps, towards 0.12 eV/Å. Atoms tagged 0 stayed where the potentials put them, and those tagged 2 moved as one body. The undoped stacks' and crystalline oxides' values were calculated beforehand in the DFT code, with the same PAW files. A threshold shift is the vacuum step of a blank, which is the same stack with a layer of HfO₂, less this stack's.", "check_against_measurements": "This method missed its check: for six elements, differences between mean shifts were 0.32 V off, where 0.25 was allowed and predicting no change gives 0.44. That supports a large change's direction, and not its size. The other quantities are unchecked. No measured shift was compared for Ca. No measured shift was compared for Zr.", "limits": "There is no silicon channel, gate metal or fixed charge, and the layer was put at the interface by hand. The potentials have no explicit long-range electrostatics. PET-MAD's energies favour large dipoles more than r²SCAN's do, so it probably exaggerates differences between layers. The slab's free faces can set its gap. The melt's height is fixed by an assumed volume for each oxide, which the added thickness mostly repeats.", "note": "This is one small glass. Its step scatters from glass to glass by 0.6 to 1.2 V, depending on the layer, so only the mean of many is a prediction. A state's shares are as the DFT code divides it among the atoms, and another division would give other shares.", "zero_of_the_shifts": "The blank only adds HfO₂ to HfO₂, which should shift nothing, yet its vacuum step lies 0.26 ± 0.05 V from that of the stack with no layer, for an unknown cause. So the zero of these shifts is unsure by about that much, and those from the blank were mostly more negative than the measured ones.", "threshold_shift_of_all_cells_V": {"mean": -0.646, "standard_error": 0.07, "cells": 127, "mean_from_the_stack_with_no_layer": -0.382}, "r2SCAN": {"vacuum_step_hafnia_less_silica_eV": -1.913, "slab_gap_eV": 3.672, "highest_filled_state_shares": {"O": 0.94, "Si": 0.04, "Hf": 0.0, "Ca": 0.01, "Zr": 0.0}, "lowest_empty_state_shares": {"O": 0.46, "Si": 0.0, "Hf": 0.4, "Ca": 0.01, "Zr": 0.12}, "threshold_shift_V": 1.165, "largest_force_left_eV_per_angstrom": 0.104, "dopants": {"Ca": {"effective_coordination_number": 4.65, "oxygen_bond_angstrom": 2.325, "share_of_its_oxygens_on_Si": 0.55, "share_of_its_oxygens_on_Hf": 0.45}, "Zr": {"effective_coordination_number": 4.2, "oxygen_bond_angstrom": 2.007, "share_of_its_oxygens_on_Si": 0.25, "share_of_its_oxygens_on_Hf": 0.38}}, "Si_O_Si_bridges": 43, "oxygens_on_one_Si": 10, "O_O_bonds": 0}, "structure_from_the_learned_potentials": {"cell_angstrom": [10.5, 10.5, 29.0], "elements": "O Si Si O Si Si O O O O O O O O Si Si O Si O O Si O Si O O O O O O O O O Si Si Si Si O Si O O O O O O O O O Si Si Si O O Si O Si Si Si O O Si O Si O O O O O O O O Si O O O O Hf O Hf Hf O O Hf O O Hf O O O O O O O O O Hf O O O O Hf Hf O Hf Hf Hf O O Hf O Hf O O Hf Hf Hf O Hf O Hf Hf O Hf O O O O O O O O O O O O Hf O O Hf O O Hf Hf O O O Ca O Ca Zr O Ca Ca Zr O O O O O Ca Ca O O", "tags": "001111010100100111101010100001111000001110011111100001000101111000001001212112212111211222221112121212211222212222211212111111122121111222211212111111111111111111", "positions_angstrom": [[3.792, 8.636, 7.875], [7.759, 6.128, 6.142], [9.647, 1.026, 9.589], [6.93, 8.698, 12.095], [10.454, 8.738, 9.1], [1.516, 10.31, 10.971], [2.529, 9.743, 5.946], [3.943, 5.03, 10.078], [0.84, 8.974, 7.749], [9.715, 7.324, 9.226], [9.82, 1.981, 8.277], [0.315, 0.647, 6.257], [0.96, 8.906, 10.381], [5.934, 2.507, 5.851], [5.158, 8.145, 8.616], [6.976, 9.921, 16.186], [8.204, 3.608, 11.958], [3.166, 1.291, 9.238], [5.765, 9.898, 15.08], [5.305, 6.587, 8.234], [4.539, 10.359, 14.075], [7.894, 6.068, 7.753], [3.334, 3.782, 11.007], [7.062, 10.428, 5.805], [6.498, 3.05, 9.964], [6.581, 5.103, 5.693], [7.075, 1.338, 8.003], [5.059, 8.904, 5.568], [7.426, 7.683, 5.733], [5.101, 8.447, 10.221], [4.68, 9.756, 12.567], [6.082, 0.37, 10.447], [7.324, 4.323, 10.76], [0.003, 4.905, 6.28], [1.467, 10.311, 7.03], [2.9, 5.617, 6.075], [6.392, 8.9, 7.873], [5.436, 4.038, 6.159], [5.631, 3.787, 14.267], [6.401, 5.451, 11.36], [8.462, 1.429, 10.596], [0.161, 3.307, 6.127], [8.515, 2.015, 5.954], [4.518, 3.106, 11.928], [1.546, 10.315, 12.573], [0.515, 1.041, 10.52], [2.821, 2.72, 9.89], [8.182, 2.0, 12.12], [6.119, 1.577, 9.312], [7.073, 1.446, 6.385], [10.377, 5.223, 7.879], [4.625, 1.343, 8.583], [3.629, 8.592, 6.239], [8.596, 4.914, 9.879], [6.535, 8.962, 6.234], [9.963, 1.967, 6.657], [4.356, 5.309, 8.498], [4.419, 1.477, 14.009], [9.2, 5.596, 5.559], [5.358, 2.596, 13.228], [2.992, 0.17, 10.409], [5.807, 9.514, 11.324], [9.408, 9.982, 9.134], [1.372, 5.433, 5.607], [4.016, 4.548, 5.488], [2.956, 5.472, 7.7], [5.168, 4.098, 7.774], [2.117, 0.875, 8.104], [10.376, 7.577, 13.298], [3.246, 7.139, 5.667], [9.157, 5.873, 8.732], [7.619, 0.867, 16.437], [4.346, 7.395, 23.512], [0.819, 9.006, 15.735], [0.849, 10.21, 23.468], [6.27, 10.365, 19.422], [4.46, 9.435, 19.805], [0.848, 3.59, 21.978], [4.349, 8.841, 21.99], [8.277, 1.016, 19.082], [6.101, 5.005, 21.496], [2.525, 5.128, 19.362], [8.16, 5.825, 15.002], [3.292, 0.892, 17.878], [4.348, 3.589, 21.98], [7.752, 6.354, 19.561], [2.492, 8.604, 17.717], [6.1, 10.255, 21.506], [0.848, 4.955, 23.453], [7.846, 10.209, 23.467], [7.85, 4.956, 23.453], [2.599, 5.004, 21.497], [7.742, 3.8, 19.674], [0.74, 6.183, 15.837], [2.563, 9.914, 19.246], [7.846, 2.151, 23.508], [10.45, 3.825, 14.511], [7.846, 7.396, 23.511], [6.27, 9.33, 17.614], [6.097, 6.251, 23.083], [6.41, 5.087, 15.6], [4.346, 2.149, 23.511], [0.848, 8.843, 21.993], [9.624, 4.834, 15.963], [7.646, 2.63, 17.934], [2.599, 2.475, 21.695], [9.598, 7.728, 21.701], [7.848, 8.842, 21.992], [9.597, 10.255, 21.511], [6.006, 5.314, 19.263], [6.097, 7.728, 21.7], [2.598, 10.256, 21.508], [9.597, 6.25, 23.083], [9.596, 1.008, 23.092], [2.598, 6.251, 23.083], [0.892, 9.044, 19.97], [9.65, 5.021, 19.307], [0.848, 2.152, 23.507], [9.75, 10.189, 19.327], [6.098, 1.004, 23.09], [2.686, 7.199, 13.357], [0.641, 7.536, 17.261], [9.586, 3.678, 17.811], [0.819, 0.403, 18.248], [0.827, 3.953, 19.931], [5.827, 3.932, 17.571], [5.873, 1.601, 18.601], [9.597, 2.476, 21.697], [4.352, 10.207, 23.464], [9.306, 6.296, 17.569], [4.349, 4.955, 23.453], [4.248, 6.219, 19.295], [0.964, 6.312, 18.908], [9.615, 8.764, 17.945], [7.844, 7.681, 18.024], [9.599, 5.004, 21.495], [6.096, 2.476, 21.696], [7.847, 3.59, 21.978], [2.599, 7.73, 21.7], [4.313, 3.645, 19.859], [4.192, 2.73, 18.121], [2.598, 1.006, 23.09], [7.823, 9.03, 19.786], [0.848, 7.396, 23.512], [2.808, 4.05, 17.714], [4.59, 7.866, 16.428], [6.691, 1.729, 12.79], [9.278, 1.806, 15.18], [1.848, 0.153, 16.374], [5.424, 6.591, 14.769], [4.923, 6.667, 12.49], [0.998, 2.192, 13.05], [1.436, 8.604, 13.756], [1.022, 1.368, 15.226], [3.254, 9.785, 14.921], [2.137, 4.119, 12.026], [7.898, 3.51, 16.068], [6.305, 6.443, 17.394], [8.163, 7.76, 13.739], [1.04, 5.576, 13.4], [7.91, 8.651, 15.884], [9.33, 1.433, 13.061]]}, "structure_after_r2SCAN": {"cell_angstrom": [10.5, 10.5, 29.0], "elements": "O Si Si O Si Si O O O O O O O O Si Si O Si O O Si O Si O O O O O O O O O Si Si Si Si O Si O O O O O O O O O Si Si Si O O Si O Si Si Si O O Si O Si O O O O O O O O Si O O O O Hf O Hf Hf O O Hf O O Hf O O O O O O O O O Hf O O O O Hf Hf O Hf Hf Hf O O Hf O Hf O O Hf Hf Hf O Hf O Hf Hf O Hf O O O O O O O O O O O O Hf O O Hf O O Hf Hf O O O Ca O Ca Zr O Ca Ca Zr O O O O O Ca Ca O O", "tags": "001111010100100111101010100001111000001110011111100001000101111000001001212112212111211222221112121212211222212222211212111111122121111222211212111111111111111111", "positions_angstrom": [[3.792, 8.636, 7.875], [7.759, 6.128, 6.142], [9.652, 1.02, 9.574], [7.088, 8.762, 11.899], [10.46, 8.731, 9.094], [1.548, 10.316, 10.916], [2.529, 9.743, 5.946], [3.988, 5.053, 10.078], [0.84, 8.974, 7.749], [9.717, 7.321, 9.239], [9.82, 1.981, 8.277], [0.315, 0.647, 6.257], [1.004, 8.909, 10.341], [5.934, 2.507, 5.851], [5.158, 8.145, 8.616], [7.219, 9.9, 15.864], [8.18, 3.596, 11.955], [3.17, 1.313, 9.209], [5.974, 9.92, 14.819], [5.305, 6.587, 8.234], [4.675, 10.319, 13.919], [7.894, 6.068, 7.753], [3.396, 3.763, 10.93], [7.062, 10.428, 5.805], [6.516, 3.075, 9.92], [6.581, 5.103, 5.693], [7.075, 1.338, 8.003], [5.059, 8.904, 5.568], [7.426, 7.683, 5.733], [5.12, 8.433, 10.206], [4.769, 9.715, 12.428], [6.115, 0.39, 10.373], [7.348, 4.318, 10.731], [0.003, 4.905, 6.28], [1.467, 10.311, 7.03], [2.9, 5.617, 6.075], [6.392, 8.9, 7.873], [5.436, 4.038, 6.159], [5.634, 3.737, 14.151], [6.443, 5.469, 11.305], [8.474, 1.45, 10.562], [0.161, 3.307, 6.127], [8.515, 2.015, 5.954], [4.561, 3.012, 11.803], [1.601, 10.319, 12.513], [0.534, 1.041, 10.486], [2.825, 2.77, 9.784], [8.205, 1.987, 12.091], [6.119, 1.609, 9.282], [7.073, 1.446, 6.385], [10.377, 5.223, 7.879], [4.625, 1.343, 8.583], [3.629, 8.592, 6.239], [8.639, 4.898, 9.88], [6.535, 8.962, 6.234], [9.963, 1.967, 6.657], [4.356, 5.309, 8.498], [4.447, 1.424, 13.909], [9.2, 5.596, 5.559], [5.381, 2.542, 13.126], [3.024, 0.213, 10.394], [5.897, 9.53, 11.212], [9.413, 9.972, 9.141], [1.372, 5.433, 5.607], [4.016, 4.548, 5.488], [2.956, 5.472, 7.7], [5.168, 4.098, 7.774], [2.117, 0.875, 8.104], [10.507, 7.567, 12.998], [3.246, 7.139, 5.667], [9.157, 5.873, 8.732], [7.871, 0.834, 16.153], [4.588, 7.38, 23.126], [0.944, 9.083, 15.484], [1.091, 10.195, 23.081], [6.513, 10.381, 19.055], [4.699, 9.418, 19.432], [1.09, 3.575, 21.591], [4.591, 8.826, 21.604], [8.472, 1.022, 18.771], [6.343, 4.99, 21.109], [2.768, 5.116, 18.976], [8.298, 5.822, 14.658], [3.51, 0.896, 17.556], [4.59, 3.574, 21.593], [7.983, 6.358, 19.23], [2.708, 8.579, 17.39], [6.342, 10.24, 21.119], [1.09, 4.94, 23.066], [8.088, 10.194, 23.08], [8.092, 4.941, 23.066], [2.841, 4.989, 21.11], [7.974, 3.797, 19.317], [0.899, 6.263, 15.467], [2.804, 9.898, 18.896], [8.088, 2.136, 23.122], [10.61, 3.834, 14.226], [8.088, 7.381, 23.124], [6.511, 9.31, 17.289], [6.339, 6.236, 22.696], [6.554, 5.103, 15.301], [4.588, 2.134, 23.124], [1.09, 8.828, 21.606], [9.766, 4.87, 15.622], [7.828, 2.63, 17.595], [2.841, 2.46, 21.308], [9.84, 7.714, 21.314], [8.09, 8.828, 21.605], [9.839, 10.24, 21.124], [6.247, 5.314, 18.913], [6.339, 7.713, 21.313], [2.84, 10.241, 21.121], [9.839, 6.235, 22.696], [9.838, 0.993, 22.705], [2.84, 6.236, 22.696], [1.112, 9.035, 19.589], [9.909, 5.002, 18.93], [1.09, 2.137, 23.12], [9.976, 10.204, 18.967], [6.34, 0.989, 22.703], [2.816, 7.187, 13.087], [0.836, 7.563, 16.934], [9.814, 3.666, 17.437], [1.031, 0.43, 17.919], [1.077, 3.924, 19.538], [6.055, 3.948, 17.244], [6.073, 1.601, 18.217], [9.839, 2.461, 21.31], [4.594, 10.192, 23.078], [9.534, 6.304, 17.242], [4.591, 4.94, 23.066], [4.483, 6.214, 18.933], [1.197, 6.291, 18.551], [9.812, 8.785, 17.601], [8.068, 7.685, 17.702], [9.841, 4.989, 21.108], [6.338, 2.461, 21.31], [8.089, 3.576, 21.591], [2.841, 7.715, 21.314], [4.505, 3.607, 19.472], [4.406, 2.743, 17.713], [2.84, 0.991, 22.704], [8.055, 9.031, 19.435], [1.09, 7.381, 23.125], [3.07, 4.104, 17.295], [4.759, 7.859, 16.21], [6.712, 1.669, 12.718], [9.591, 1.817, 15.068], [2.076, 0.182, 16.074], [5.537, 6.594, 14.524], [4.948, 6.758, 12.289], [1.079, 2.224, 12.809], [1.546, 8.549, 13.559], [1.312, 1.442, 14.949], [3.456, 9.652, 14.764], [2.206, 4.074, 11.936], [8.081, 3.515, 15.743], [6.535, 6.439, 17.074], [8.319, 7.717, 13.396], [1.19, 5.584, 13.153], [8.131, 8.624, 15.545], [9.385, 1.42, 12.985]]}, "run_times": ["melt and quench of 2 cells with the learned potential PET-MAD, 64 runs (162 atoms): 1,955 to 5,903 s each on 4 vCPUs (AMD EPYC, Intel Xeon).", "r²SCAN relaxation, 127 runs (162 atoms): 81 to 926 s each on 16 vCPUs (AMD EPYC, Intel Xeon).", "HSE06 single point, 4 runs (162 atoms): 489 to 983 s each on 16 vCPUs (AMD EPYC, Intel Xeon)."]}